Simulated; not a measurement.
{"formula": "Sc3Ir4Al8", "space_group": "Fm-3m", "property": "Mössbauer parameters", "of": {"nucleus": "193Ir"}, "method": {"name": "r²SCAN", "program": "dft", "known_error": "These runs use's own PAW data, which differ from the ground state's."}, "notes": ["Spin–orbit coupling is left out, which can move the gradients at and beside Ir. In our tests it moved some heavy elements' by next to nothing, and Bi's in Bi₂Se₃ by over half."], "structure": {"cell": {"a": 12.344}, "sites": [["Sc", "24e", 0.211, 0, 0], ["Ir", "4a", 0, 0, 0], ["Ir", "4b", 0.5, 0.5, 0.5], ["Ir", "24d", 0, 0.25, 0.25], ["Al", "32f", 0.1641, 0.1641, 0.1641], ["Al", "32f", 0.3793, 0.3793, 0.3793]], "relaxed_in": "r²SCAN", "starting_structure": "a guess, made by putting other elements into another crystal's structure, and relaxing or resizing it with learned potentials"}, "values": {"sites": {"Ir1": {"isomer_shift_mm_per_s": 3.51, "quadrupole_splitting_mm_per_s": 0}, "Ir2": {"isomer_shift_mm_per_s": 0.54, "quadrupole_splitting_mm_per_s": 0}, "Ir3": {"isomer_shift_mm_per_s": 0.71, "quadrupole_splitting_mm_per_s": -1.35, "Vzz_1e21_V_per_m2": -8.67, "asymmetry": 0.23, "Vzz_axis": "along ⟨110⟩"}}, "mean_isomer_shift_mm_per_s": 1.04}, "ground_state": {"method": "r²SCAN", "program": "dft", "energy_above_hull_meV_per_atom": 0, "magnetic_order": "none"}, "notes_on_the_results": {"notes": ["The parameters are for atoms at rest. Velocities are for the γ ray of 73 keV. The splitting has the sign of eQVzz, for the ground level's tabulated quadrupole moment Q of +751 mb (Stone, IAEA, INDC(NDS)-0833, 2021). A site's number counts its element's sites in the structure's order.", "By Löwdin's projections in the DFT code, Ir1's d orbitals hold 8.06 electrons; Ir2's d orbitals hold 8.26 electrons; Ir3's d orbitals hold 8.17 electrons, and dxy + dx²−y² − (dxz + dyz)/2 − dz² is −0.07, with z along the axis of Vzz. These counts move charge from anions to cations, so they compare only between sites with like neighbours, and to about 0.03 electron. A positive imbalance makes Vzz more positive, but uneven p orbitals, which aren't counted, often outweigh it.", "The isomer shift is against Ir metal, from the density at the nucleus by a straight line that is fitted to the measured shifts of 7 sites. So few sites make the known error itself unsure, and five of them are complex ions, which we calculated in salts of our own choice."]}, "run_times": {"this_property": ["r²SCAN single point with electric field gradients (30 atoms, 6×6×6 k-mesh): 51 s on 4 vCPUs (Intel Xeon).", "r²SCAN single point with electric field gradients on a coarser k-mesh as a check (30 atoms, 5×5×5 k-mesh): 32 s on 4 vCPUs (Intel Xeon).", "r²SCAN single point (30 atoms, 6×6×6 k-mesh): 20 s on 16 vCPUs (Intel Xeon).", "Together these used 11 vCPU-minutes."]}}